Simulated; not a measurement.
{"formula": "Nd3FeGaSe7", "space_group": "P6_3", "property": "surface energy and band edges", "of": {"face": "(1 0 -1 1)", "terminations": ["half a plane of Se, with Se at 0.17 Å beneath it as cut", "half a plane of Se, with Nd at 0.40 Å beneath it as cut"]}, "method": {"name": "r²SCAN on a slab", "program": "our DFT code"}, "notes": ["The cut leaves half of one plane on each side, and a face that ends in a whole plane can have very different values.", "The cut breaks 8.8 Nd–Se (2.94 to 3.24 Å), 2.6 Fe–Se (2.71 to 2.72 Å) and 0.9 Ga–Se (2.38 Å) bonds per nm², for the two new faces together.", "The slab's two sides differ, so its energy and stress are their means, and any pair of numbers is in the order of the terminations.", "The slab is bare and stoichiometric. A learned potential (PET-OMat) chose its cut.", "The remaining notes are on the crystal's structure and ground state.", "Nd is calculated as trivalent, with its 4f electrons held in the core, so their moment and levels are left out. Its PAW file is pslibrary's, regenerated with an added f projector that was set by agreement with VASP.", "r²SCAN can choose the wrong magnetic order, or give one to a crystal that really has none."], "caution": "Some of these results are doubtful; see the notes after them.", "structure": {"cell": {"a": 10.313, "c": 6.507}, "sites": [["Nd", "6c", 0.158, 0.3762, 0], ["Fe", "2a", 0, 0, 0.319], ["Ga", "2b", "1/3", "2/3", 0.4186], ["Se", "2b", "1/3", "2/3", 0.7847], ["Se", "6c", 0.088, 0.5654, 0.2718], ["Se", "6c", 0.1019, 0.2365, 0.5787]], "relaxed_in": "r²SCAN", "starting_structure": "a measured one from the Crystallography Open Database", "slab": {"atoms": 144, "thickness_A": 15.8, "surface_cell": {"a": 12.15, "b": 19.09, "gamma": 79.6}}}, "values": {"mean_surface_energy_J_per_m2": null, "ionisation_energy_eV": null, "electron_affinity_eV": null}, "ground_state": {"method": "r²SCAN", "program": "our DFT code", "energy_above_hull_meV_per_atom": 4, "magnetic_order_without_4f_moments": "antiferromagnetic", "kind_of_order_is_decided_in_this_method": false}, "notes_on_the_results": {"notes": ["As cut, the slab has an electric field inside, from a polar cut or from charge that passes between its sides, and it wasn't relaxed. Another termination of this face needn't have one. Such a field tilts a slab's levels, and makes its energy depend on its thickness. So its figures are unreliable, and none is given as a value.", "The remaining notes are on the crystal's structure and ground state.", "The magnetic order is undecided, since the states that were compared may fill their orbitals differently.", "A distortion to a lower symmetry strains the crystal by up to 0.5% and shifts atoms by up to 0.04 Å, which is averaged out in the structure that is given.", "Without a U, the gap in r²SCAN of a compound with moments on an open d shell can be several times too narrow."], "on_the_method": {"known_error": "None applies, since it gives no value."}}, "run_times": {"this_property": ["The learned potential PET-OMat, first guess at the structure, which DFT may not use (48 atoms): 11 s on 4 vCPUs (AMD EPYC).", "The learned potential PET-OMat, screening and relaxations of candidate slabs, 4 runs (at most 96 atoms): from 2.3 min (1 face) to 6.2 min (8 faces) on 16 vCPUs (AMD EPYC), summing to 14 min.", "Our DFT code, r²SCAN single point, 15 runs (spin-polarised): from 70 s (48 atoms, 3 k-points, cell with vacuum) to 33 min (144 atoms, 6 k-points, cell with vacuum) on 16 vCPUs, summing to 2.6 h.", "Our DFT code, r²SCAN single point, 2 runs (spin-polarised): 37 min (48 atoms, 195 k-points) and 46 min (144 atoms, 15 k-points, cell with vacuum) on 32 vCPUs (Intel Xeon).", "Our DFT code, r²SCAN single point, out of memory, 2 runs (144 atoms, 24 k-points, spin-polarised, cell with vacuum): 16 to 31 s each on 16 vCPUs (Intel Xeon).", "Our DFT code, r²SCAN relaxation in a fixed cell, 4 runs (spin-polarised, cell with vacuum): from 5.4 min (48 atoms, 12 k-points, 6 steps) to 15 min (96 atoms, 8 k-points, 5 steps) on 16 vCPUs, summing to 44 min.", "Our DFT code, r²SCAN relaxation in a fixed cell (96 atoms, 12 k-points, spin-polarised, cell with vacuum, 7 steps): 15 min on 32 vCPUs (Intel Xeon).", "Our DFT code, r²SCAN single point with band energies, 4 runs (spin-polarised): from 52 s (24 atoms, 12 k-points, bands at 1 k-point) to 38 min (96 atoms, 15 k-points, bands at 17 k-points, cell with vacuum) on 16 vCPUs (Intel Xeon), summing to 74 min.", "Our DFT code, HSE06 single point with band energies, 2 runs (24 atoms, 12 k-points, spin-polarised): 17 min (bands at 1 k-point) and 22 min (bands at 2 k-points) on 32 vCPUs (Intel Xeon).", "Our DFT code, HSE06 single point, with its SCF unconverged, 2 runs (48 atoms, 6 k-points, spin-polarised, cell with vacuum): 32 to 63 min each on 32 vCPUs (Intel Xeon).", "Our DFT code, HSE06 single point (48 atoms, 3 k-points, spin-polarised, cell with vacuum): 2.5 h on 32 vCPUs (Intel Xeon).", "Together these used 282 vCPU-hours.", "These runs were for 7 cuts of its faces together."]}}